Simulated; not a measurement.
{"formula": "NiCu", "space_group": "P4/mmm", "property": "dilute substitutional solute", "of": {"solute": "Al"}, "method": {"name": "r²SCAN supercell, relaxed in a fixed cell and corrected for its strain", "program": "our DFT code", "known_error": "In pure non-magnetic metals, plain r²SCAN missed 22 measured heats of solution by 0.13 eV on average and up to 0.5, 32 changes of volume by 0.6 Å³ and up to 3.8, with transition metals' the worst, and 18 bindings with a vacancy by 0.07 eV and up to 0.2, and all three heats at saturation were 0.3 to 0.7 eV too high; no compound was checked; no magnet was checked in this functional."}, "notes": ["One atom of Al took the place of one of Cu or Ni in a ferromagnetic supercell of 64 atoms that repeats every 9.9 Å, and the atoms were relaxed in the fixed cell. Each of two unlike sites was calculated.", "No site between the atoms was calculated. Each relaxation kept its starting symmetry, so a lower form with less would have been missed. Zero-point motion and the entropy of vibrations are left out."], "caution": "The crystal's structure or ground state is in some doubt; see the notes after the results.", "values": {"replaces": "Cu", "heat_of_solution_from_its_element_eV": -1.76, "chemical_potential_of_the_replaced_atom_for_that_heat_from_its_element_eV": 0.0, "heat_of_solution_at_saturation_eV": -0.06, "change_of_volume_Å3_per_solute_atom": 1.3}, "structure": {"cell": {"a": 2.484, "c": 3.531}, "sites": [["Ni", "1a", 0, 0, 0], ["Cu", "1d", 0.5, 0.5, 0.5]], "relaxed_in": "r²SCAN", "starting_structure": "an ordered model of a disordered alloy, made by putting other elements into a structure from the Materials Project or the Crystallography Open Database and relaxing it with the learned potential PET-OMat"}, "ground_state": {"method": "r²SCAN", "program": "our DFT code", "energy_above_hull_meV_per_atom": 80, "magnetic_order": "ferromagnetic"}, "repeats": [{"of": "a solute", "report": ["Al as a solute, by VASP in r²SCAN, with the atoms where our DFT code left them, and our DFT code's values in brackets: its heat of solution is −1.78 eV (−1.76), its heat at saturation is −0.08 eV (−0.06) and it changes the volume by 1.7 Å³ (1.3).", "Only the sites that gave those values were repeated. The repeat keeps the first calculation's atoms and supercell, so it doesn't show whether a lower form was missed, or test the supercell's size. It takes the first calculation's corrections for finer k-points and for the cell's swelling, its bulk modulus, and its chemical potentials as counted from the elements."], "run_times": {"this_calculation": ["Our DFT code, r²SCAN single point (2 atoms, 864 k-points, spin-polarised): 7 s on 4 vCPUs (AMD EPYC)."]}}], "notes_on_the_results": {"notes": ["Its heat of solution on Cu is −1.76 eV, counted from fcc Al (space group Fm-3m), so dissolving it gives off heat. That is for the growth of the host that favours the solute most, with a chemical potential, counted from the element at 0 K, of 0.00 eV for Cu, in equilibrium with elemental Ni. It would be −1.61 eV on Ni, in the growth that favours each. At saturation the heat on Cu is −0.06 eV, with chemical potentials, counted from the elements at 0 K, of −1.70 eV for Al and 0.00 eV for Cu, in equilibrium with elemental Cu and solid Ni₃Al from the Materials Project. With little or no cost even then, it may dissolve far beyond the dilute limit, or form a compound that isn't listed. The host lies 80 meV per atom above its competing phases, which set the chemical potentials. Its own atoms' are on average that much higher, and one element's may be several times that, which would shift the heats.", "Relaxing moves the nearest atoms: 4 Cu by 0.03 Å outwards on average; 8 Ni by 0.01 Å inwards on average. By the cell's stress and the host's bulk modulus, each atom of Al would swell the crystal by 1.3 Å³, or 12% of a mean atom's volume. The Al has next to no moment. It changes the crystal's net moment by −1.34 μB.", "The remaining notes are on the crystal's structure and ground state.", "Another structure of this formula, one from the Materials Project in space group R-3m, lies 41 meV per atom below the crystal.", "DFT often gives a metal weak moments that the real one lacks, so this one's may not be real."]}, "run_times": {"this_property": ["Our DFT code, r²SCAN single point, 3 runs (2 atoms, 6,400 k-points, spin-polarised): 20 to 24 s each on 4 vCPUs (AMD EPYC), summing to 64 s.", "Our DFT code, r²SCAN single point, 2 runs (64 atoms, 200 k-points, spin-polarised): 3.5 to 4.0 min each on 16 vCPUs (AMD EPYC).", "Our DFT code, r²SCAN relaxation in a fixed cell, 4 runs (64 atoms, 3×3×3 k-mesh, spin-polarised, 4 steps): 58 to 83 s each on 16 vCPUs (AMD EPYC), summing to 4.7 min.", "Its runs, timed or not, include those on the perfect crystal, but not any shared ones behind its elements' energies and its competing phases."]}}